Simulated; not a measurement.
{"formula": "TcSbO2F8", "space_group": "P2_1/c", "property": "relaxed structure and formation energy", "method": {"name": "r²SCAN+rVV10", "program": "dft", "known_error": "On crystals of molecules or chains in our tests, it missed measured formation enthalpies by 0.07 eV per atom and volumes by 3% on average; but in 131 F-rich crystals, r²SCAN+rVV10, mostly without a U, made every volume smaller than the measured one, by 6% on average. Its competing phases and elements may have used any of our builds. Put on one zero, their energies agreed within 0.13 meV per atom in nine of ten, but about one magnetic run in fifty ended in another state."}, "notes": ["The values with spin–orbit coupling rest on a further run, with no atom moved. All the others leave it out.", "The hull is built from a list of measured and predicted phases of these elements, in the same method. Most of those were relaxed by a learned potential and then loosely by DFT, which in a few left the potential's cell as it was.", "In our tests the cohesive energies of 22 transition metals missed by 0.4 eV per atom on average, and a compound carries its elements' errors in proportion.", "The density takes Tc's mass number as 98.", "A label such as O1 counts that element's sites, in the structure's order.", "The formation energy is relative to hcp Tc, rhombohedral Sb, O₂ molecules and F₂ molecules.", "Our list of phases has no other structure of this formula, so none was compared.", "Technetium has no stable isotope, so this crystal is radioactive.", "The gap of a halide in r²SCAN+rVV10 is typically 25 to 35% too narrow, by our tests."], "values": {"formation_energy_eV_per_atom": -2.208, "energy_above_hull_meV_per_atom": 0, "cohesive_energy_eV_per_atom": 4.06, "band_gap_eV": 3.72, "gap_is_direct": true, "least_direct_gap_eV": 3.72, "density_g_per_cm3": 4.01, "volume_Å3_per_atom": 13.93, "magnetic_order": "none", "formation_energy_with_spin_orbit_eV_per_atom": -2.204, "band_gap_with_spin_orbit_eV": 3.7, "least_direct_gap_with_spin_orbit_eV": 3.7, "dimensions_of_bonding": 1, "is_polar": false, "nearest_neighbours_Å": {"Tc–O": 1.64, "Tc–F": 1.81, "Sb–F": 1.87}, "neighbours": {"Tc": "2 O at 1.64 Å (104° apart) and 4 F (1 at 1.81, 1 at 1.82 and 2 at 2.23 Å) [TcO₂F₄ octahedron, uneven bonds, angles 76 to 104°]", "Sb": "6 F (4 at 1.87 and 2 at 1.95 Å) [SbF₆ octahedron]", "O1 and O2": "1 Tc at 1.64 Å", "F1 and F2": "1 Tc at 1.81 to 1.82 Å", "F3 and F6": "1 Sb at 1.95 Å and 1 Tc at 2.23 Å (Sb–F–Tc 144 to 165°)", "F4, F5, F7 and F8": "1 Sb at 1.87 Å"}, "shortest_distances_of_other_pairs_Å": {"Tc–Sb": 3.98}, "lowest_mixture_of_other_formulas": [{"formula": "SbF5", "space_group": "I4/m", "share_of_atoms": 0.5, "formation_energy_eV_per_atom": -2.438, "structure_is_by_analogy": true}, {"formula": "TcO2F3", "space_group": "P2_1/c", "share_of_atoms": 0.5, "formation_energy_eV_per_atom": -1.927, "structure_is_by_analogy": true}], "energy_above_that_mixture_meV_per_atom": -26}, "structure": {"cell": {"a": 7.082, "b": 10.261, "c": 11.381, "beta": 126.04}, "sites": [["Tc", "4e", 0.0022, 0.1725, 0.155], ["Sb", "4e", 0.402, 0.0177, 0.6824], ["O", "4e", 0.053, 0.5259, 0.3144], ["O", "4e", 0.2548, 0.7437, 0.4439], ["F", "4e", 0.0435, 0.1348, 0.0151], ["F", "4e", 0.1296, 0.2507, 0.3292], ["F", "4e", 0.1756, 0.1497, 0.6462], ["F", "4e", 0.1885, 0.6126, 0.1451], ["F", "4e", 0.2825, 0.0186, 0.4859], ["F", "4e", 0.3783, 0.1189, 0.2828], ["F", "4e", 0.3807, 0.6461, 0.7781], ["F", "4e", 0.4765, 0.5148, 0.6203]], "relaxed_in": "r²SCAN+rVV10", "before_relaxation": {"source": "a measured one from the Crystallography Open Database", "space_group": "P2_1/c", "cell": {"a": 7.366, "b": 10.441, "c": 11.6, "beta": 126.02}, "sites": [["Tc", "4e", 0.0317, 0.1725, 0.1628], ["Sb", "4e", 0.4037, 0.0218, 0.6874], ["O", "4e", 0.0251, 0.5286, 0.3098], ["O", "4e", 0.2132, 0.7446, 0.4262], ["F", "4e", 0.0529, 0.1381, 0.0187], ["F", "4e", 0.1637, 0.2447, 0.3357], ["F", "4e", 0.1904, 0.1524, 0.6499], ["F", "4e", 0.2057, 0.6017, 0.1629], ["F", "4e", 0.2787, 0.0124, 0.4951], ["F", "4e", 0.3855, 0.1101, 0.2765], ["F", "4e", 0.3964, 0.6436, 0.7883], ["F", "4e", 0.4724, 0.5312, 0.6216]]}}, "measured": ["Measured at an unlisted temperature: a = 7.366 Å, b = 10.441 Å, c = 11.600 Å and β = 126.02° (Inorganic Chemistry, 2000; COD 4321017). The relaxed volume is 7.3% smaller. In the measured cell, the relaxed fractional coordinates put every atom within 0.25 Å of its measured place."], "notes_on_the_results": {"notes": ["DFT reaches this structure both by itself and after a learned potential has taken the relaxation's first steps. No distortion of lower symmetry was looked for, except any that an order of spins or orbitals brings, so the crystal may be unstable against one.", "Its volume ends 7% smaller than in the measured structure from which it began. The calculation leaves out thermal and zero-point expansion.", "Through its 2 O and 4 F, Tc shares corners with 2 Sb. Through its 6 F, Sb shares corners with 2 Tc.", "The strongest bonds, judged by their lengths, form chains, and the shortest contact between those is O–F at 2.76 Å.", "The relaxed crystal is itself among the listed phases, one from the Materials Project, and the Materials Project or the COD lists a sample in its space group.", "No moments survive from a start with parallel spins.", "The band gap is direct, at the zone-boundary point k = (0.5, 0, 0). The conduction bands are as low at Γ, to within 0.01 eV. Here k is in the reciprocal axes of the conventional cell."]}, "run_times": {"relaxation_and_ground_state": ["The learned potential PET-MAD, first guess at the structure, which DFT may not use (48 atoms): 16 s on 4 vCPUs (AMD EPYC).", "r²SCAN+rVV10 single point, 3 runs (48 atoms): from 8 s (12 k-points) to 20 s (16 k-points, spin-polarised) on 16 vCPUs (AMD EPYC), summing to 47 s.", "r²SCAN+rVV10 relaxation, 3 runs (48 atoms): from 22 s (12 k-points, 7 steps) to 40 s (72 k-points, 2 steps) on 16 vCPUs (AMD EPYC), summing to 92 s.", "r²SCAN+rVV10 single point with band energies, 2 runs (48 atoms, 16 k-points): 20 s (bands at 21 k-points) and 43 s (bands at 69 k-points) on 16 vCPUs (AMD EPYC).", "r²SCAN+rVV10+SOC single point with band energies (48 atoms, 12 k-points, bands at 13 k-points): 37 s on 16 vCPUs (AMD EPYC).", "Together these used 65 vCPU-minutes."]}}